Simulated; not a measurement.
{"step": "cyclo[CCCHCHCH]* → CHCHCCCH*", "covered_by": "Si*, 19 in the cell, or 16.2 a nm²", "face": "CoSi(100)", "about": "Part of a network of reactions for the thermal atomic layer deposition of CoSi on itself. The slab was cut from the crystal at rev-vdW-DF2's lattice (a = 4.419 Å), and is 7.5 Å thick, with its lowest 50% of atoms held and Co and Si outermost. In rev-vdW-DF2 it had the lowest surface energy, by only 1 to 3%, of 29 endings of 6 low-index faces that aren't polar, each in its smallest cell, at chemical potentials midway between those of the film's equilibria with its two neighbouring solids. In rev-vdW-DF2's tests of this slab with Cl, CO and an adatom, a finer k-mesh than the energies' moved an energy of adsorption by up to 0.008 eV (0.5%), a wider cell (where the site was the same) by 0.005 eV (0.3%), and more held layers by 0.01 eV (0.7%), where the percentages are of those energies' mean size. The clean slab has no moment in rev-vdW-DF2, but r²SCAN+rVV10 has a magnetic state that is 20 meV an atom lower, which isn't used.", "method": "Plane-wave PAW DFT in our DFT code. rev-vdW-DF2 made the structures and vibrations, from starts that learned potentials proposed, and r²SCAN+rVV10, optB88-vdW and RPBE are single points on those structures. optB88-vdW is close kin to rev-vdW-DF2, so their agreement shows little. RPBE has no dispersion, so it binds large fragments too weakly, to the slab and to each other. A star marks what is adsorbed. Energies are electronic, with no zero-point energy unless they say so. PET-MAD ran with D3 dispersion. The slab is Co48Si48, with its lowest 48 atoms held, in a cell of 1.17 nm² by 25 Å, with a dipole correction. Its k-mesh is 2×2 shifted for structures and 3×3 for energies, which are extrapolated from a Gaussian smearing of 0.2 eV. Each energy had a search for lower electronic states. rev-vdW-DF2's also tested for a magnet, and the other methods have spin only where it found one. In a bond or a structure the slab's atoms are marked (s) and the layer's (l), and z is from the slab's highest atom under the layer alone. Atoms count as bonded within 1.22 times the sum of their covalent radii plus 0.1 Å, and hollows of different stacking aren't told apart. Wavenumbers are with the slab held still, so by the reduced mass the stretch of a bond to one of its atoms is too low, by up to about half where that atom is much the lighter. The layer is held still too, so the stretch of a heavy atom's bond to one of its light atoms can be several times too low. The layer serves as the surface. Its atoms stay near their places in the lowest arrangement found in which all touch the slab, and none of the slab's moves by over about 1.8 Å. Each energy is taken against that layer alone. Whatever the equation names is added to the whole layer. Whether such a layer would form, or last at a process's temperature, isn't tested here. Each reactant and product is at its lowest found, in a cell of its own with the whole layer.", "the_layer_alone_in_rev-vdW-DF2": {"copies_by_their_bonds": {"Si to 1 Co and 1 Si": 6, "Si to 2 Co and 2 Si": 3, "Si to 1 Co": 3, "Si to 1 Si": 3, "Si to 2 Co and 3 Si": 2, "Si to 1 Co and 2 Si": 1, "Si to 2 Co and 1 Si": 1}, "contacts_of_bonding_length_between_copies": {"Si–Si": 30}}, "search": "The learned potential PET-MAD began 18 scans and 40 guesses with the bonds half made, and refined the lowest. Another search began from a low pose of cyclo[CCCHCHCH]* that DFT had relaxed. DFT tried only the lowest few paths, and a lower one may exist. Moves between sites are taken to be faster than the step.", "known_errors": ["Against 15 barriers of small molecules on Ru, Rh, Ir and NiAl, derived from measurements (three are those of functionals that match molecular beams, one of them RPBE), the mean absolute error was 0.41 eV (46% of the mean size) in rev-vdW-DF2, 0.50 (55%) in r²SCAN+rVV10, 0.35 (39%) in optB88-vdW and 0.16 (18%) in RPBE. On average rev-vdW-DF2 put the 7 from the gas 0.56 eV (77%) too low, the 5 splittings on the surface 0.29 eV (31%) too low and the 3 recombinations 0.28 eV (22%) too high. In rev-vdW-DF2, 29 differences between them of over 0.2 eV (0.87 on average) were 58% off, and 86% had the right sign. So rev-vdW-DF2 missed our pass mark (0.2 eV and 25%, with differences under 50% off and 85% right in sign). RPBE met it. Trends between faces are barely tested. No measured case had a halogen, a precursor or a large ligand, or was on Mo or a silicide.", "That check is of clean faces. Among spectators only two values were checked, water's binding among O on Ru and CO's barrier to burning among O on Rh (with 0.44 of a layer, against the measured 0.5), and the mean absolute error was 0.18 eV (20% of the mean size) in rev-vdW-DF2, 0.33 (37%) in r²SCAN+rVV10, 0.18 (21%) in optB88-vdW and 0.27 (30%) in RPBE. These are too few for a pass.", "A lower arrangement may exist. A fragment that is no step's reactant has seldom had such a start.", "Of 161 random states and tops on covered faces, a search twice as long from another seed found one lower by over 0.1 eV for 29 (18%), by 1.12 eV at most, and only a higher one for 25. It found one for 1 of the 2 that had none.", "In 14 random cases with no spin in the narrower cells, VASP's r²SCAN+rVV10 gave the saddles' heights over their two ends within 0.008 eV of this program's on average (1.0% of their mean size), and 0.04 eV at worst."], "outcome": "The top is a saddle that was converged on DFT's forces, with a negative curvature along its mode. DFT relaxations from its two sides gave the structures before and after it. Those could stop at 0.05 eV/Å, so either may be a shelf and no true minimum.", "top_above_the_reactants_eV": {"covered": {"rev-vdW-DF2": 2.34, "r²SCAN+rVV10": 2.57, "optB88-vdW": 2.26, "RPBE": 2.67, "range": "0.41 eV, 17% of their mean size (0.31 eV without RPBE)"}, "clean": {"rev-vdW-DF2": 1.25, "r²SCAN+rVV10": 1.3, "optB88-vdW": 1.31, "RPBE": 1.34}}, "top_above_the_products_eV": {"covered": {"rev-vdW-DF2": 1.01, "r²SCAN+rVV10": 1.3, "optB88-vdW": 1.2, "RPBE": 1.45, "range": "0.44 eV, 35% of their mean size (0.29 eV without RPBE)"}, "clean": {"rev-vdW-DF2": 1.17, "r²SCAN+rVV10": 1.3, "optB88-vdW": 1.2, "RPBE": 1.3}}, "reaction_energy_eV": {"covered": {"rev-vdW-DF2": 1.33, "r²SCAN+rVV10": 1.27, "optB88-vdW": 1.06, "RPBE": 1.23, "range": "0.27 eV, 22% of their mean size (0.27 eV without RPBE)", "signs": "agree"}, "clean": {"rev-vdW-DF2": 0.08, "r²SCAN+rVV10": 0.0, "optB88-vdW": 0.1, "RPBE": 0.04}}, "rise_of_the_top_from_the_clean_face_eV": {"rev-vdW-DF2": -0.08, "r²SCAN+rVV10": 0.07, "optB88-vdW": -0.5, "RPBE": -0.28, "range": "0.57 eV, 245% of their mean size (0.57 eV without RPBE)", "signs": "differ"}, "rates": {"about": "By transition-state theory, at kT/h over the highest in free energy of the top and the two sides, with no tunnelling, diffusion or count of equivalent paths. Where two fragments meet, a constant is per site, and is to be multiplied by both coverages. The adsorbate's atoms vibrate harmonically on a rigid slab, with imaginary modes and those under 50 cm⁻¹ raised to that, which understates the entropy of what is loosely bound. They leave out the layer's own vibrations and the entropy of its arrangements.", "°C": [200, 300, 400], "forward": {"rev-vdW-DF2_zero_point_change_to_the_top_eV": -0.12, "rev-vdW-DF2_prefactor_over_the_top_at_300_°C_per_s": "2.1e+12", "log10_rate_constant_per_s": {"rev-vdW-DF2": [-11.4, -7.3, -4.3], "r²SCAN+rVV10": [-13.9, -9.3, -6.0], "optB88-vdW": [-10.6, -6.6, -3.7], "RPBE": [-15.0, -10.2, -6.8], "range": [4.4, 3.6, 3.1], "range_without_RPBE": [3.3, 2.7, 2.3]}}, "backward": {"rev-vdW-DF2_zero_point_change_to_the_top_eV": -0.04, "rev-vdW-DF2_prefactor_over_the_top_at_300_°C_per_s": "1.4e+12", "log10_rate_constant_per_s": {"rev-vdW-DF2": [1.8, 3.6, 4.9], "r²SCAN+rVV10": [-1.2, 1.1, 2.8], "optB88-vdW": [-0.2, 1.9, 3.5], "RPBE": [-2.8, -0.2, 1.6], "range": [4.6, 3.8, 3.3], "range_without_RPBE": [3.0, 2.5, 2.1]}}}, "in_rev-vdW-DF2": {"apart": {"cyclo[CCCHCHCH]*": "C to 2 Si; C to 1 Si", "CHCHCCCH*": "C to 1 Si (×3)"}, "along_the_path": {"before": {"eV_against_the_top_on_the_structures_mesh": -1.13, "parting_C5–C7_Å": 1.54, "bonded": "C to 1 Si (×4)"}, "top": {"eV_against_the_top_on_the_structures_mesh": 0.0, "parting_C5–C7_Å": 2.24, "bonded": "C to 1 Si (×4)"}, "after": {"eV_against_the_top_on_the_structures_mesh": -0.54, "parting_C5–C7_Å": 3.01, "bonded": "C to 1 Si (×4)"}}, "at_the_top": {"bonds_to_the_slab_Å": {"C1–Si(l)": [1.88], "C2–Si(l)": [1.94], "C5–Si(l)": [1.91], "C7–Si(l)": [1.9]}, "own_bonds_Å": {"C1–C2": 1.41, "C2–C3": 1.43, "C3–H4": 1.1, "C3–C5": 1.39, "C5–H6": 1.1, "C1–C7": 1.44, "C7–H8": 1.1}, "bader_charge_e": -2.44, "bader_charges_e": {"C1": -0.65, "C2": -0.61, "C3": -0.03, "H4": 0.06, "C5": -0.65, "H6": 0.05, "C7": -0.71, "H8": 0.09}, "work_function_eV": {"the_layer_alone": 4.51, "with_it": 4.19}, "wavenumbers_cm-1": "455i 192 232 291 334 365 454 508 565 630 685 737 800 870 1023 1038 1052 1132 1223 1270 1350 3004 3020 3042", "structure_Å": "C1 0.00 0.00 3.23; C2 1.23 -0.41 3.77; C3 1.08 -1.59 4.56; H4 1.71 -1.79 5.43; C5 0.11 -2.49 4.12; H6 -0.25 -3.29 4.79; C7 -1.18 -0.80 3.41; H8 -1.69 -0.93 4.37; Si(l) -0.12 1.11 1.71; Si(l) 2.81 0.04 2.74; Si(l) 0.41 -2.94 2.29; Si(l) -2.10 -0.96 1.75"}}, "doubts": ["Some of these results are doubtful; see the notes after them."], "notes_on_the_results": {"doubts": ["cyclo[CCCHCHCH]* moves distant atoms of the slab or the layer by up to 1.08 Å, so its energy may include a change of the face itself.", "CHCHCCCH* moves distant atoms of the slab or the layer by up to 1.2 Å, so its energy may include a change of the face itself.", "In rev-vdW-DF2 1 of 5 starts of CHCHCCCH* didn't stay as they were. The lowest of those moved an atom of the surface by 1.7 Å, 0.13 eV above the given state.", "The top moves distant atoms of the slab or the layer by up to 1.17 Å, so its energy may include a change of the face itself.", "The layer itself may not last. In rev-vdW-DF2 a structure of it in which a copy rose out of contact with the slab lay 0.44 eV lower, and was set aside."]}, "run_times": ["a search for a fragment's layers with the learned potential PET-MAD (120 atoms): 4,148 s on 16 vCPUs (AMD EPYC).", "anneals by molecular dynamics, and relaxations with a learned potential, and not DFT (115 atoms): 154 s on one shared H100.", "relaxations with a learned potential, and not DFT (115 atoms): 2 s on one shared H100.", "rev-vdW-DF2 relaxation of a slab in our DFT code, 5 runs (115 atoms): 163 to 216 s each on 16 vCPUs (AMD EPYC).", "rev-vdW-DF2 single point on a slab in our DFT code, with a search for lower electronic states, 4 runs (115 to 123 atoms): 46 to 982 s each on 16 vCPUs (AMD EPYC, Intel Xeon).", "a search for a fragment's poses with the learned potential PET-MAD (123 atoms): 1,139 s on 16 vCPUs (Intel Xeon).", "a search for a step's saddles with the learned potential PET-MAD, 3 runs (123 atoms): 1,579 to 2,782 s each on 16 vCPUs (AMD EPYC, Intel Xeon).", "rev-vdW-DF2 search for a saddle and its ends in our DFT code, with the learned potential PET-MAD choosing the steps, 2 runs (123 atoms): 1,686 to 2,518 s each on 16 vCPUs (Intel Xeon).", "r²SCAN+rVV10 single point on a slab in our DFT code, with a search for lower electronic states, 2 runs (115 to 123 atoms): 137 to 236 s each on 16 vCPUs (AMD EPYC, Intel Xeon).", "optB88-vdW single point on a slab in our DFT code, with a search for lower electronic states, 2 runs (115 to 123 atoms): 53 to 56 s each on 16 vCPUs (AMD EPYC).", "RPBE single point on a slab in our DFT code, with a search for lower electronic states, 2 runs (115 to 123 atoms): 49 to 69 s each on 16 vCPUs (AMD EPYC, Intel Xeon).", "rev-vdW-DF2 force constants of an adsorbate by finite differences in our DFT code, 2 runs (123 atoms): 962 to 1,512 s each on 16 vCPUs (Intel Xeon)."]}